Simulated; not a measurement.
{"formula": "Y3PtAl5", "space_group": "P-62m", "property": "relaxed structure and formation energy", "method": {"name": "r²SCAN", "program": "dft", "known_error": "On alloys and other crystals with few anions or none in our tests, it missed measured formation enthalpies by 0.05 eV per atom and volumes by 1.5% on average. Its competing phases and elements may have used one too. Put on one zero, their energies agreed within 0.13 meV per atom in nine of ten, but about one magnetic run in fifty ended in another state."}, "notes": ["A learned potential took the relaxation's first steps, and DFT finished it. No distortion of lower symmetry was looked for, except any that an order of spins or orbitals brings, so the crystal may be unstable against one.", "The values with spin–orbit coupling rest on a further run, with no atom moved. All the others leave it out.", "The hull is built from a list of measured and predicted phases of these elements, in the same method. Most of those were relaxed by a learned potential and then loosely by DFT, which in a few left the potential's cell as it was.", "In our tests the cohesive energies of 22 transition metals missed by 0.4 eV per atom on average, and a compound carries its elements' errors in proportion.", "The states at the Fermi level are averaged over about 0.1 eV.", "A label such as Al1 counts that element's sites, in the structure's order.", "The formation energy is relative to hcp Y (ferromagnetic in r²SCAN, unlike the real metal; the moments lower that metal by about 40 meV per Y atom), fcc Pt and fcc Al.", "Our list of phases has no other structure of this formula, so none was compared."], "structure": {"cell": {"a": 7.029, "c": 4.326}, "sites": [["Y", "3f", 0.4136, 0, 0], ["Pt", "1a", 0, 0, 0], ["Al", "2d", "1/3", "2/3", 0.5], ["Al", "3g", 0.7685, 0, 0.5]], "relaxed_in": "r²SCAN", "before_relaxation": {"source": "a guess, made by putting other elements into another crystal's structure, and relaxing or resizing it with learned potentials", "space_group": "P-62m", "cell": {"a": 7.011, "c": 4.334}, "sites": [["Y", "3f", 0.4139, 0, 0], ["Pt", "1a", 0, 0, 0], ["Al", "2d", "1/3", "2/3", 0.5], ["Al", "3g", 0.7698, 0, 0.5]]}}, "values": {"formation_energy_eV_per_atom": -0.804, "energy_above_hull_meV_per_atom": 0, "cohesive_energy_eV_per_atom": 4.8, "band_gap_eV": 0.0, "states_at_fermi_level_per_eV_per_atom": 0.27, "unenhanced_sommerfeld_coefficient_mJ_per_K2_per_mol_of_atoms": 0.63, "density_g_per_cm3": 5.35, "volume_Å3_per_atom": 20.57, "magnetic_order": "none", "formation_energy_with_spin_orbit_eV_per_atom": -0.802, "band_gap_with_spin_orbit_eV": 0.0, "states_at_fermi_level_with_spin_orbit_per_eV_per_atom": 0.27, "dimensions_of_bonding": 3, "is_polar": false, "nearest_neighbours_Å": {"Pt–Al": 2.71, "Al–Al": 2.77, "Y–Pt": 2.91}, "neighbours": {"Y": "1 Pt at 2.91 Å, 10 Al (4 at 3.03, 2 at 3.30 and 4 at 3.32 Å) and 4 Y at 3.67 Å", "Pt": "6 Al at 2.71 Å and 3 Y at 2.91 Å", "Al1": "3 Al at 2.77 Å and 6 Y at 3.03 Å", "Al2": "2 Pt at 2.71 Å, 4 Al (2 at 2.77 and 2 at 2.82 Å) and 6 Y (2 at 3.30 and 4 at 3.32 Å)"}, "lowest_mixture_of_other_formulas": [{"formula": "YAl2", "space_group": "Fd-3m", "share_of_atoms": 0.667, "formation_energy_eV_per_atom": -0.581, "structure_is_from": "the Materials Project"}, {"formula": "YPtAl", "space_group": "Pnma", "share_of_atoms": 0.333, "formation_energy_eV_per_atom": -1.241, "structure_is_from": "the Materials Project"}], "energy_above_that_mixture_meV_per_atom": -3}, "notes_on_the_results": {"notes": ["The relaxed crystal is itself among the listed phases, one built by analogy with a form of Y₃PdAl₅.", "No lower state came from starting with parallel spins.", "Its electrons could fill whole bands, but these overlap the next by at least 0.94 eV."]}, "run_times": {"relaxation_and_ground_state": ["The learned potential PET-MAD, first guess at the structure, which DFT may not use (9 atoms): 11 s on 4 vCPUs (AMD EPYC).", "r²SCAN single point, 5 runs (9 atoms): from 10 s (200 k-points, light settings) to 22 s (588 k-points) on 4 vCPUs (AMD EPYC), summing to 82 s.", "r²SCAN relaxation (9 atoms, 243 k-points, 4 steps): 15 s on 4 vCPUs (AMD EPYC).", "r²SCAN single point with band energies (9 atoms, 324 k-points, bands at 130 k-points): 13 s on 16 vCPUs (AMD EPYC).", "r²SCAN single point with density of states (9 atoms, 112 k-points, 896-point k-mesh for the density of states): 14 s on 4 vCPUs (AMD EPYC).", "r²SCAN+SOC single point with density of states (9 atoms, 112 k-points, 896-point k-mesh for the density of states): 15 s on 16 vCPUs (AMD EPYC).", "Together these used 16 vCPU-minutes."]}}